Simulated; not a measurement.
{"formula": "VCrAlC", "space_group": "P-6m2", "property": "electric field gradients and quadrupole couplings", "method": {"name": "r²SCAN", "program": "dft", "known_error": "In our tests on 74 crystals, none a known magnet or with a U, 83 quadrupole couplings lay typically 10% from the measured ones, but small ones can be far off, and in four salts with nearly degenerate d orbitals Fe's Mössbauer splittings were mostly 1.6 to 3 times too large."}, "notes": ["The gradients are for atoms at rest. Vzz is the tensor's principal value of largest size. A coupling is the size of eQVzz/h, for the isotope's tabulated quadrupole moment Q (Stone, IAEA, INDC(NDS)-0833, 2021). A site's number counts its element's sites in the structure's order.", "The gradients are those of the magnetic state, whose order, uneven filling of the orbitals or slight distortion can give a site a gradient or an asymmetry that the structure's symmetry forbids. Where it makes a site's atoms differ, the largest is given. An NQR line leaves out the hyperfine field of that order, which would split it.", "The remaining notes are on the crystal's structure and ground state.", "r²SCAN puts the magnetic metals Cr, Fe and Co too low in energy beside many of their compounds, so one that has been made can seem unstable, most of all where that element is among its competing phases.", "r²SCAN can give a metal moments that are too large, or that the real one lacks, and can choose the wrong order."], "caution": "Some of these results are doubtful; see the notes after them.", "structure": {"cell": {"a": 2.877, "c": 12.938}, "sites": [["V", "2g", 0, 0, 0.3335], ["Cr", "2h", "1/3", "2/3", 0.1628], ["Al", "1a", 0, 0, 0], ["Al", "1d", "1/3", "2/3", 0.5], ["C", "2i", "2/3", "1/3", 0.2467]], "relaxed_in": "r²SCAN", "starting_structure": "a calculated one from the Open Quantum Materials Database"}, "values": {"sites": {"V": {"Vzz_1e21_V_per_m2": 1.95, "asymmetry": 0.2, "isotope": "51V", "quadrupole_coupling_size_MHz": 2.46, "highest_NQR_line_MHz": 0.524}, "Cr": {"Vzz_1e21_V_per_m2": -0.91, "asymmetry": 0.35, "isotope": "53Cr", "quadrupole_coupling_size_MHz": 3.3, "highest_NQR_line_MHz": 1.68}, "Al1": {"Vzz_1e21_V_per_m2": -3.48, "asymmetry": 0.14, "Vzz_axis": "along c", "isotope": "27Al", "quadrupole_coupling_size_MHz": 12.3, "highest_NQR_line_MHz": 3.68}, "Al2": {"Vzz_1e21_V_per_m2": -3.33, "asymmetry": 0.02, "Vzz_axis": "along c", "isotope": "27Al", "quadrupole_coupling_size_MHz": 11.8, "highest_NQR_line_MHz": 3.54}, "C": {"Vzz_1e21_V_per_m2": 0.22, "asymmetry": 0.78}}}, "ground_state": {"method": "r²SCAN", "program": "dft", "energy_above_hull_meV_per_atom": 61, "magnetic_order": "antiferromagnetic"}, "notes_on_the_results": {"notes": ["By Löwdin's projections, Al1's p orbital along the axis of Vzz holds 0.95 electrons, and the two across it 0.67 each on average; Al2's p orbital along the axis of Vzz holds 0.99 electrons, and the two across it 0.71 each on average. These counts move charge from anions to cations, so they compare only between sites with like neighbours, and to about 0.03 electron. In our tests such counts followed large changes of a gradient, but not always those of about 10%.", "At V, Cr and C, a coarser mesh of k-points may change the gradient by up to a quarter, or by 0.04 × 10²¹ V/m² where it is small.", "The remaining notes are on the crystal's structure and ground state.", "A non-collinear magnetic order, of which none was calculated, is likely to be lower.", "In its magnetic order, a distortion strains the crystal by up to 0.3% and shifts atoms by up to 0.01 Å, which is averaged out in the structure that is given."]}, "run_times": {"this_property": ["r²SCAN single point with electric field gradients, 2 runs (32 atoms, spin-polarised): 2.7 min (288 k-points) and 3.5 min (168 k-points) on 16 vCPUs.", "r²SCAN single point (32 atoms, 400 k-points, spin-polarised): 4.2 min on 16 vCPUs (AMD EPYC).", "Together these used 2.8 vCPU-hours."]}}